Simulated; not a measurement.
{"material": "monolayer MoSi₂N₄ on Au(111)", "family": "contacts to monolayer semiconductors", "design": {"channel": "MoSi2N4", "contact": "Au", "face": null}, "system": "monolayer MoSi₂N₄ on Au(111)", "channel": "MoSi₂N₄", "contact": "Au", "contact_structure": "fcc", "contact_face": "(111)", "method": "One unstrained sheet on a slab of the contact, relaxed in r²SCAN+rVV10 by our DFT code, with 0.1 eV of Gaussian smearing, from a structure that the learned potential PET-MAD had chosen and relaxed. The free sheet's HSE06 band edges, with spin–orbit shifts from r²SCAN in VASP, are placed by the electrostatic potential at the sheet's innermost atoms. The values are the cells' weighted mean.", "check_against_measurements": {"summary": "Against published spectra of 18 monolayers on clean conductors (such as those of Bruix et al.), hole barriers were 0.20 eV off (root mean square, and 0.64 at worst), and the change from one channel to another 0.13 eV off, while three monolayer transistors' electron barriers (Xing et al. and Liu et al.) were 0.16 to 0.63 eV under the calculated ones. The change from one contact to another is much less sure: in those spectra it was 0.23 eV off, no better than predicting no change (0.20), and in devices, mostly of thicker flakes that were calculated as one sheet, it was 0.34 eV off against 0.42, a gain that rests on one laboratory's series, with only 5 of 14 large calculated changes measured at half their size or more. One more measured contact gave no result, as its relaxation didn't settle. A later comparison, with one spectrum each of MoSSe, WSSe, PtTe₂, phosphorene, arsenene and PbI₂ (such as that of Sakano et al.), was worse: their hole barriers were 0.38 eV off (0.73 for phosphorene), and a change of channel 0.41 eV, against 0.73 for predicting none. Beyond those, only the dichalcogenides of Mo and W, PtSe₂, InSe and GaSe were compared. The other properties, the metallic compounds and most of the other contacts weren't.", "properties": {"electron barrier": {"bar": "missed, with an error of 0.23 eV in a change of contact in spectra, against 0.20 for predicting no change, though it met the bar in devices and, over all the spectra, for a change of channel", "least_change_taken_as_resolved": "0.45 eV"}, "hole barrier": {"bar": "missed, with an error of 0.23 eV in a change of contact in spectra, against 0.20 for predicting no change, though it met the bar in devices and, over all the spectra, for a change of channel", "least_change_taken_as_resolved": "0.45 eV"}}, "failed": {"a barrier's change between two contacts, against spectra": "an error in a change of 0.23 eV, against a bar of 0.40 and 0.20 for predicting no change, though it beat that against devices"}}, "limits": "This is an ideal, clean and static contact to an undoped sheet, unlike a metal that is evaporated straight onto one. The free sheet's edges are moved rigidly, which leaves out the contact's screening of the gap and the mixing of their states. Barriers read from transistors can be far lower. Only pure Fe, Co and Ni have spin, and no charge density wave is looked for. The sheet can shift one thin slab's work function by up to about 0.3 eV.", "definitions": "The electron barrier is the sheet's conduction edge less the Fermi level, and the hole barrier the Fermi level less its valence edge. The spacing is between the two facing planes of atoms. The work of separation parts the two without letting either relax.", "free_sheet": {"structure": "MoSi₂N₄ type (α₁)", "lattice_A": [2.889, 2.889], "ionisation_energy_eV": 5.873, "electron_affinity_eV": 3.496}, "values": {"electron_barrier_eV": 0.832, "hole_barrier_eV": 1.545, "work_function_of_slab_underside_eV": 5.316, "vacuum_level_change_on_adding_sheet_eV": -0.988, "rigid_work_of_separation_J_per_m2": 0.49, "spacing_between_outer_planes_A": 3.176}, "cells": [{"contact_thickness": "4 planes", "contact_strains": [-0.0034, -0.0034], "area_A2": 7.23, "weight": 0.5, "values": {"electron_barrier_eV": 0.811, "hole_barrier_eV": 1.566, "work_function_of_slab_underside_eV": 5.296, "vacuum_level_change_on_adding_sheet_eV": -0.988, "rigid_work_of_separation_J_per_m2": 0.488, "spacing_between_outer_planes_A": 3.174}, "largest_force_eV_per_A": 0.035, "structure_from_learned_potential": {"cell_A": [[2.889, 0.0, 0.0], [-1.445, 2.502, 0.0], [0.0, 0.0, 31.51]], "symbols": ["Mo", "N", "Si", "N", "N", "Si", "N", "Au", "Au", "Au", "Au"], "positions_A": [[-0.008, 1.689, 21.01], [-0.009, 3.358, 22.271], [-0.007, 3.356, 24.005], [1.438, 2.522, 24.51], [-0.008, 3.358, 19.75], [-0.006, 3.358, 18.015], [1.439, 2.524, 17.522], [0.007, 0.003, 14.344], [0.0, 1.668, 11.905], [1.445, 0.834, 9.474], [2.889, 0.0, 7.0]]}, "structure_after_dft": {"cell_A": [[2.889, 0.0, 0.0], [-1.445, 2.502, 0.0], [0.0, 0.0, 31.51]], "symbols": ["Mo", "N", "Si", "N", "N", "Si", "N", "Au", "Au", "Au", "Au"], "positions_A": [[-0.012, 1.68, 20.967], [-0.012, 3.348, 22.212], [-0.012, 3.349, 23.946], [1.433, 2.515, 24.443], [-0.012, 3.348, 19.722], [-0.012, 3.348, 17.988], [1.432, 2.514, 17.499], [-0.002, 0.0, 14.324], [0.0, 1.668, 11.91], [1.445, 0.834, 9.556], [2.889, 0.0, 7.132]]}}, {"contact_thickness": "5 planes", "contact_strains": [-0.0034, -0.0034], "area_A2": 7.23, "weight": 0.5, "values": {"electron_barrier_eV": 0.854, "hole_barrier_eV": 1.523, "work_function_of_slab_underside_eV": 5.336, "vacuum_level_change_on_adding_sheet_eV": -0.988, "rigid_work_of_separation_J_per_m2": 0.492, "spacing_between_outer_planes_A": 3.179}, "largest_force_eV_per_A": 0.003, "structure_from_learned_potential": {"cell_A": [[2.889, 0.0, 0.0], [-1.445, 2.502, 0.0], [0.0, 0.0, 33.949]], "symbols": ["Mo", "N", "Si", "N", "N", "Si", "N", "Au", "Au", "Au", "Au", "Au"], "positions_A": [[-0.004, 1.68, 23.448], [-0.006, 3.349, 24.709], [-0.009, 3.35, 26.444], [1.436, 2.517, 26.949], [-0.004, 3.349, 22.187], [-0.002, 3.347, 20.452], [1.443, 2.514, 19.958], [0.009, 0.002, 16.779], [0.0, 1.668, 14.334], [1.445, 0.834, 11.911], [2.889, 0.0, 9.479], [0.0, 1.668, 7.0]]}, "structure_after_dft": {"cell_A": [[2.889, 0.0, 0.0], [-1.445, 2.502, 0.0], [0.0, 0.0, 33.949]], "symbols": ["Mo", "N", "Si", "N", "N", "Si", "N", "Au", "Au", "Au", "Au", "Au"], "positions_A": [[-0.01, 1.671, 23.391], [-0.01, 3.34, 24.635], [-0.01, 3.34, 26.37], [1.434, 2.506, 26.866], [-0.01, 3.34, 22.146], [-0.01, 3.34, 20.412], [1.434, 2.506, 19.922], [-0.001, 0.0, 16.744], [0.0, 1.668, 14.331], [1.445, 0.834, 11.978], [2.889, 0.0, 9.62], [0.0, 1.668, 7.199]]}}], "run_times": ["starting structure from the learned potential PET-MAD, 2 runs (11 to 12 atoms): 20 to 21 s each on 16 vCPUs (Intel Xeon).", "r²SCAN+rVV10 relaxation in our DFT code, 2 runs (11 to 12 atoms): 57 to 69 s each on 16 vCPUs (Intel Xeon).", "r²SCAN+rVV10 single point in our DFT code, 2 runs (11 to 12 atoms): 36 to 44 s each on 16 vCPUs (Intel Xeon).", "r²SCAN+rVV10 single points on the whole and its two parts in our DFT code, 2 runs (11 to 12 atoms): 32 to 35 s each on 16 vCPUs (Intel Xeon)."]}